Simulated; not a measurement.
{"formula": "LaMn3Sc4O12", "space_group": "Im-3", "property": "electric field gradients and quadrupole couplings", "method": {"name": "r²SCAN+U (U = 1.7 eV on Mn)", "program": "dft", "known_error": "In our tests on 74 crystals, none a known magnet or with a U, 83 quadrupole couplings lay typically 10% from the measured ones, but small ones can be far off, and in four salts with nearly degenerate d orbitals Fe's Mössbauer splittings were mostly 1.6 to 3 times too large."}, "notes": ["The gradients are for atoms at rest. Vzz is the tensor's principal value of largest size. A coupling is the size of eQVzz/h, for the isotope's tabulated quadrupole moment Q (Stone, IAEA, INDC(NDS)-0833, 2021).", "The gradients are those of the magnetic state, whose order, uneven filling of the orbitals or slight distortion can give a site a gradient or an asymmetry that the structure's symmetry forbids. Where it makes a site's atoms differ, the largest is given. An NQR line leaves out the hyperfine field of that order, which would split it.", "The remaining notes are on the crystal's structure and ground state.", "In our tests on oxides, the gap in r²SCAN with a U missed measured ones by 0.5 eV on average, and was about as often too wide as too narrow.", "r²SCAN+U can choose the wrong magnetic order, or give one to a crystal that really has none."], "caution": "The crystal's structure or ground state is in some doubt; see the notes after the results.", "values": {"sites": {"La": {"Vzz_1e21_V_per_m2": 0.0}, "Mn": {"Vzz_1e21_V_per_m2": 8.87, "asymmetry": 0.49, "isotope": "55Mn", "quadrupole_coupling_size_MHz": 70.8, "highest_NQR_line_MHz": 20.4}, "Sc": {"Vzz_1e21_V_per_m2": 0.34, "asymmetry": 0.0, "Vzz_axis": "along ⟨111⟩", "isotope": "45Sc", "quadrupole_coupling_size_MHz": 1.82, "highest_NQR_line_MHz": 0.39}, "O": {"Vzz_1e21_V_per_m2": 4.4, "asymmetry": 0.01, "isotope": "17O", "quadrupole_coupling_size_MHz": 2.72, "highest_NQR_line_MHz": 0.817}}}, "structure": {"cell": {"a": 7.711}, "sites": [["La", "2a", 0, 0, 0], ["Mn", "6b", 0, 0.5, 0.5], ["Sc", "8c", 0.25, 0.25, 0.25], ["O", "24g", 0, 0.1655, 0.3131]], "relaxed_in": "r²SCAN+U (U = 1.7 eV on Mn)", "starting_structure": "a calculated one from the Alexandria database"}, "ground_state": {"method": "r²SCAN+U", "program": "dft", "energy_above_hull_meV_per_atom": 52, "magnetic_order": "antiferromagnetic"}, "notes_on_the_results": {"notes": ["Among the atoms of Sc, Vzz lies along 4 different directions.", "The remaining notes are on the crystal's structure and ground state.", "The electrons with a U may settle in several states, and this is the lowest that a search found in this cell."]}, "run_times": {"this_property": ["r²SCAN+U single point with electric field gradients (40 atoms, 108 k-points, spin-polarised): 47 s on 16 vCPUs (Intel Xeon)."]}}